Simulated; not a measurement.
{"material": "amorphous Zn₇₃Sn₂₂In₅ oxide", "nominal_atomic_percent": {"In": 2.23, "O": 55.46, "Sn": 9.8, "Zn": 32.52}, "how_its_cells_were_made": "The learned potential PET-MAD-S 1.6 cooled 6 melts of about 101 atoms (starting temperature 3300 to 3500 K) at 75 to 230 K/ps, with its pressure corrected to DFT's, to 45% of their starting temperature, and then to 300 K in a few ps. VASP, in r²SCAN+rVV10 without spin, then relaxed each glass's atoms and volume at 0 K. Springs kept the hot anions from pairing. So fast a quench leaves more disorder than a real glass has, and the composition may really crystallise or unmix.", "cell": "Number 5 of 6. One cell's values scatter about the glass's.", "atoms_in_the_cell": {"In": 2, "O": 56, "Sn": 10, "Zn": 33}, "structure": {"method": "A learned potential's quench, last relaxed in r²SCAN+rVV10 by our DFT code.", "cubic_cell_side_angstrom": 10.639, "positions_angstrom": {"In": [[9.68, 4.11, 6.87], [1.27, 6.9, 5.36]], "O": [[7.61, 9.22, 3.35], [5.49, 8.61, 5.64], [3.64, 2.78, 6.87], [9.11, 5.86, 8.12], [1.89, 2.12, 9.59], [2.31, 8.31, 4.25], [8.23, 4.45, 0.48], [3.29, 5.32, 1.59], [2.51, 6.0, 6.85], [5.53, 0.67, 3.18], [8.09, 1.59, 2.89], [10.56, 2.34, 1.06], [7.34, 9.05, 0.35], [0.0, 8.21, 6.48], [10.38, 5.37, 5.24], [0.86, 0.54, 7.09], [6.14, 2.91, 8.69], [4.18, 7.47, 9.53], [2.38, 10.04, 9.56], [10.14, 7.92, 3.32], [2.56, 10.5, 1.87], [4.95, 0.32, 6.91], [0.4, 0.29, 3.61], [9.21, 2.81, 8.57], [0.58, 4.78, 10.16], [8.24, 4.34, 3.24], [1.24, 7.43, 9.0], [3.32, 0.41, 4.58], [6.09, 6.18, 0.24], [9.75, 10.03, 1.08], [7.22, 7.89, 8.11], [2.72, 2.59, 1.78], [5.76, 3.5, 1.68], [7.56, 4.21, 6.19], [1.94, 7.83, 1.55], [8.26, 10.01, 5.89], [7.74, 6.85, 2.49], [4.52, 3.46, 4.49], [5.57, 9.69, 8.96], [6.63, 1.75, 5.42], [7.58, 0.53, 8.12], [3.39, 4.71, 9.25], [7.83, 7.07, 5.27], [0.27, 4.93, 2.26], [5.7, 5.75, 3.58], [5.36, 5.67, 7.01], [1.6, 2.74, 4.69], [2.94, 8.8, 7.14], [9.63, 7.23, 0.44], [2.44, 5.5, 4.22], [9.4, 2.19, 5.85], [7.54, 1.36, 0.08], [1.03, 3.87, 7.46], [4.78, 8.19, 2.79], [4.81, 1.03, 0.31], [9.83, 9.61, 8.65]], "Sn": [[1.09, 9.27, 7.93], [1.65, 5.43, 8.59], [6.12, 7.97, 9.9], [6.38, 1.59, 1.67], [4.61, 1.66, 5.4], [2.8, 1.1, 0.34], [6.61, 9.67, 7.07], [8.74, 8.46, 1.76], [6.35, 7.7, 3.95], [6.86, 5.17, 1.88]], "Zn": [[7.73, 3.15, 9.8], [6.0, 1.01, 9.36], [1.69, 4.14, 1.09], [3.84, 10.13, 8.28], [0.44, 6.69, 1.59], [9.37, 5.65, 10.06], [9.37, 0.61, 7.27], [0.04, 2.74, 9.82], [4.73, 4.04, 8.06], [1.96, 2.12, 7.66], [3.58, 9.26, 5.34], [0.86, 4.3, 3.94], [3.22, 6.89, 2.89], [7.37, 0.27, 4.24], [0.4, 1.29, 5.26], [8.66, 10.4, 10.1], [8.07, 2.89, 4.52], [4.04, 7.05, 7.48], [1.17, 9.23, 2.89], [4.21, 5.72, 0.0], [5.82, 4.75, 5.25], [9.86, 0.93, 2.19], [9.46, 3.66, 1.85], [9.33, 7.78, 8.13], [7.27, 2.4, 7.17], [2.1, 1.4, 3.27], [2.84, 4.2, 5.66], [2.45, 8.22, 10.43], [7.33, 6.12, 7.01], [9.24, 8.6, 5.0], [4.2, 9.99, 2.75], [4.03, 3.9, 2.67], [8.99, 6.0, 4.03]]}}, "density": {"method": "The volume that VASP's r²SCAN+rVV10 gave after the learned potential's quench.", "known_error": "It was 4% from the measured density (root mean square) in 45 oxide glasses and dense films.", "g_per_cm3": 6.16}, "thermal_conductivity": {"method": "Calculated by the harmonic theory of Allen and Feldman, in r²SCAN+rVV10 without spin, by our plane-wave PAW DFT code. That relaxed the cell's atoms again at its volume, to 0.003 eV/Å, and found its force constants by perturbation theory, at 500 eV and Γ. They were interpolated to 4×4×4 wavevectors, with the long-ranged forces of the Born charges. A mode's diffusivity sums its couplings to the others by the heat flux, and we gave that sum's delta function a Gaussian's standard deviation of 0.94 meV, which is four spacings of the lower half of the modes. The modes have Bose–Einstein statistics, and the structure is frozen at every temperature. Anharmonicity, the long free paths of sound waves, any electrons' heat and a film's interfaces are left out.", "known_error": "It usually reads low, and it failed its check on films. For about 55 bulk oxide glasses at room temperature, it gave a median 0.8 of the measured value, and 0.65 to 1.1 for eight in ten. About a quarter of those were measured as diffusivities, which we multiplied by our own heat capacities. For 19 oxide and nitride films the median was 0.8 too, but that range was 0.5 to 1.6, and it predicted the changes between one laboratory's films no better than assuming none. In–Zn and In–Ga–Zn oxides read 0.45 to 0.75, and no oxide of Hf or Zr could be checked. Other temperatures are nearly unchecked, and the cold values can be much lower still, as Si₃N₄'s was at 100 K.", "at_300_k_w_per_m_k": 0.885, "along_x_y_and_z_at_300_k_w_per_m_k": [0.846, 0.925, 0.886], "by_temperature_w_per_m_k": {"100 K": 0.506, "150 K": 0.663, "200 K": 0.768, "250 K": 0.838, "300 K": 0.885, "400 K": 0.942, "500 K": 0.972, "600 K": 0.99}}, "dielectric_response": {"method": "Perturbation theory in r²SCAN+rVV10 by our DFT code, on a shifted 2×2×2 mesh, with the ions' part from the harmonic modes at Γ. One soft mode can dominate that part in a cell.", "known_error": "These weren't themselves checked against measurements. In 356 oxide cells both constants were a median 2% above those of a method in VASP, whose static constant erred by about 25% against measured oxides. That one was 1.6 to 1.8 times too high for five of nine films with much La or Zr, and only 0.4 to 0.6 of the four highest measured constants, those of Nb₂O₅, SrTa₂O₆, LaLuO₃ and a bismuth borate.", "electronic_dielectric_constant": 4.42, "static_dielectric_constant": 14.7, "mean_born_charges_e": {"In": 3.23, "O": -2.1, "Sn": 3.94, "Zn": 2.17}}, "notes_on_the_results": {"remarks": ["3 of the 6 melts showed Bragg peaks at first, and ended amorphous only when cooled again, faster."]}, "run_times": ["r²SCAN+rVV10 relaxation, perturbation theory with a field and Allen–Feldman sums in our DFT code (101 atoms): 675 s on 16 vCPUs (AMD EPYC)."]}